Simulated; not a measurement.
{"formula": "Y2Co2Al", "space_group": "C2/c", "property": "altermagnetism and spin splitting", "method": {"name": "r²SCAN", "program": "dft", "known_error": "Its classing of a given order agreed with a second analysis for all 137 antiferromagnets in our tests, so it is as sure as the calculated order and structure."}, "notes": ["The remaining notes are on the crystal's structure and ground state.", "r²SCAN puts the magnetic metals Cr, Fe and Co too low in energy beside many of their compounds, so one that has been made can seem unstable, most of all where that element is among its competing phases.", "r²SCAN can give a metal moments that are too large, or that the real one lacks, and can choose the wrong order."], "caution": "The crystal's structure or ground state is in some doubt; see the notes after the results.", "structure": {"cell": {"a": 9.328, "b": 5.467, "c": 7.584, "beta": 103.8}, "sites": [["Y", "8f", 0.1469, 0.1456, 0.1465], ["Co", "8f", 0.1452, 0.3512, 0.5072], ["Al", "4e", 0, 0.624, 0.25]], "relaxed_in": "r²SCAN", "starting_structure": "a calculated one from the Alexandria database"}, "values": {"is_altermagnet": false, "largest_spin_moment_within_a_sphere_μB": 1.04, "best_other_order_less_best_altermagnet_meV_per_magnetic_atom": -6.7}, "ground_state": {"method": "r²SCAN", "program": "dft", "energy_above_hull_meV_per_atom": 16, "magnetic_order": "antiferromagnetic"}, "notes_on_the_results": {"notes": ["In the calculated order, spins are parallel out to 2.27 Å, and opposed in all of the Co–Co pairs at 3.14 Å and in all at 4.13 Å. The real crystal's pattern can be another.", "It isn't an altermagnet, since a translation takes one spin's atoms to the other's, which makes the two spins' bands the same at every k-point. Of the orders that were searched, the best altermagnet lies 6.7 meV per Co higher. That compares the best order of each sort on the structure and k-points of the search's rougher runs, and so leaves out what each gains by relaxing.", "The remaining notes are on the crystal's structure and ground state.", "Another structure of this formula, one built by analogy with a form of Tb₂Co₂Al, in space group Immm, lies 7 meV per atom below the crystal."]}}